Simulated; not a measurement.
{"series": "Core levels after adsorption of HCOOH on hydroxylated crystalline oxides", "what_changes": "the oxide", "about": "These values are gathered from the members' own records, and the series may have further members that aren't given here. A pair of members is compared in the methods that have both. The methods disagree on it if two put it in opposite orders, each by more than any stated margin, and it's otherwise too close to tell if one is within that margin. Signs are counted likewise. A percentage is null where the mean size is within the margin. Agreement between methods doesn't show that they're right.", "quantities": [{"quantity": "O 1s binding energy from the clean face's vacuum level, in eV", "methods_and_checks": ["Plane-wave PAW DFT in VASP 6.6.1, as the difference of total energies with and without a core hole, corrected on a surface for the hole's periodic images. Each functional takes the same structure, which r²SCAN+rVV10 in our DFT code relaxed, mostly from a learned potential's proposal. Each element's binding energies are tied to one measured line, so the functionals' agreement on their size shows little, and it's their changes between members that test them. The runs have a frozen core, and on our test molecules r²SCAN's 2p shifts of Al, Si, P and S were on average 6 to 7% larger than all-electron PySCF's, by up to 0.6 eV, and some metals' were off by as large a share or more. A small shift whose initial- and final-state parts nearly cancel can be off by a larger one. A member with unlike atoms of an element gives the sort that its note names. Unless the quantity names an element, that atom can be of another element from one member to the next, as the one that binds comes first. Outside metals each face has its own zero, its vacuum level, so a change of binding energy between faces includes that of their potentials, and spectra wouldn't show it as it stands. Members can differ in their site and coverage, and their own records have the known errors."], "members": [{"member": "hydroxylated α-Al₂O₃(0001), with 15.3 bridging OH per nm²", "note": "1s of O in HCOOH (which has no bond to the surface), bonded to H and C", "r²SCAN": 537.79, "HSE06": 537.76, "PBEsol": 537.78}, {"member": "α-cristobalite SiO₂(101) with 4.9 single silanols per nm²", "note": "1s of O in HCOOH (which has no bond to the surface), bonded to C; its sort is unchecked against measurements", "r²SCAN": 538.73, "HSE06": 538.71, "PBEsol": 538.78}, {"member": "hydroxylated wurtzite ZnO(0001), with 5.6 bridging OH per nm²", "note": "1s of O in HCOOH, bonded to C, and to Zn of the surface; its own record has a doubt", "r²SCAN": 534.4, "HSE06": 534.28, "PBEsol": 534.53}, {"member": "hydroxylated β-Ga₂O₃(010), with 5.8 terminal OH and 5.8 bridging OH per nm²", "note": "1s of O in HCOOH, bonded to C, and to Ga of the surface; its own record has a doubt; its sort is unchecked against measurements", "r²SCAN": 537.82, "HSE06": 537.8, "PBEsol": 537.81}, {"member": "hydroxylated monoclinic ZrO₂(-111), with 4.5 bridging OH per nm²", "note": "1s of O in HCOOH, bonded to C, and to Zr of the surface; its sort is unchecked against measurements", "r²SCAN": 535.72, "HSE06": 535.72, "PBEsol": 535.86}, {"member": "hydroxylated bixbyite In₂O₃(111), with 3.4 bridging OH per nm²", "note": "1s of O in HCOOH, bonded to C, and to In of the surface", "r²SCAN": 535.09, "HSE06": 535.03, "PBEsol": 535.23}, {"member": "hydroxylated hexagonal La₂O₃(0001), with 10.0 OH per nm²", "note": "1s of O in HCOOH, bonded to C, and to La of the surface; its own record has a doubt; its sort is unchecked against measurements. Its energy was slow to settle, as La₂O₃'s is without a hole too.", "r²SCAN": 534.45, "HSE06": 534.38, "PBEsol": 534.54}, {"member": "hydroxylated monoclinic HfO₂(-111), with 2.3 terminal OH and 2.3 bridging OH per nm²", "note": "1s of O in HCOOH, bonded to C, and to Hf of the surface; its sort is unchecked against measurements", "r²SCAN": 537.84, "HSE06": 537.85, "PBEsol": 537.81}]}, {"quantity": "shift from free HCOOH's O bonded to H and C, in eV", "methods_and_checks": ["Plane-wave PAW DFT in VASP 6.6.1, as the difference of total energies with and without a core hole, corrected on a surface for the hole's periodic images. Each functional takes the same structure, which r²SCAN+rVV10 in our DFT code relaxed, mostly from a learned potential's proposal. Each element's binding energies are tied to one measured line, so the functionals' agreement on their size shows little, and it's their changes between members that test them. The runs have a frozen core, and on our test molecules r²SCAN's 2p shifts of Al, Si, P and S were on average 6 to 7% larger than all-electron PySCF's, by up to 0.6 eV, and some metals' were off by as large a share or more. A small shift whose initial- and final-state parts nearly cancel can be off by a larger one. A member with unlike atoms of an element gives the sort that its note names. Unless the quantity names an element, that atom can be of another element from one member to the next, as the one that binds comes first. Outside metals each face has its own zero, its vacuum level, so a change of binding energy between faces includes that of their potentials, and spectra wouldn't show it as it stands. Members can differ in their site and coverage, and their own records have the known errors."], "members": [{"member": "hydroxylated α-Al₂O₃(0001), with 15.3 bridging OH per nm²", "note": "1s of O in HCOOH (which has no bond to the surface), bonded to H and C; counted from free HCOOH's O bonded to H and C", "r²SCAN": -2.96, "HSE06": -2.99, "PBEsol": -2.99}, {"member": "α-cristobalite SiO₂(101) with 4.9 single silanols per nm²", "note": "1s of O in HCOOH (which has no bond to the surface), bonded to H and C; counted from free HCOOH's O bonded to H and C; its sort is unchecked against measurements", "r²SCAN": -0.81, "HSE06": -0.81, "PBEsol": -0.87}, {"member": "hydroxylated wurtzite ZnO(0001), with 5.6 bridging OH per nm²", "note": "1s of O in HCOOH, bonded to H and C, and to Zn of the surface; counted from free HCOOH's O bonded to H and C; its own record has a doubt", "r²SCAN": -4.94, "HSE06": -4.95, "PBEsol": -4.91}, {"member": "hydroxylated β-Ga₂O₃(010), with 5.8 terminal OH and 5.8 bridging OH per nm²", "note": "1s of O in HCOOH, bonded to H and C; counted from free HCOOH's O bonded to H and C; its own record has a doubt; its sort is unchecked against measurements", "r²SCAN": -2.47, "HSE06": -2.47, "PBEsol": -2.51}, {"member": "hydroxylated monoclinic ZrO₂(-111), with 4.5 bridging OH per nm²", "note": "1s of O in HCOOH, bonded to H and C, and to Zr of the surface; counted from free HCOOH's O bonded to H and C; its sort is unchecked against measurements", "r²SCAN": -3.46, "HSE06": -3.43, "PBEsol": -3.48}, {"member": "hydroxylated bixbyite In₂O₃(111), with 3.4 bridging OH per nm²", "note": "1s of O in HCOOH, bonded to H and C, and to In of the surface; counted from free HCOOH's O bonded to H and C", "r²SCAN": -4.28, "HSE06": -4.3, "PBEsol": -4.25}, {"member": "hydroxylated hexagonal La₂O₃(0001), with 10.0 OH per nm²", "note": "1s of O in HCOOH, bonded to H and C, and to La of the surface; counted from free HCOOH's O bonded to H and C; its own record has a doubt; its sort is unchecked against measurements. Its energy was slow to settle, as La₂O₃'s is without a hole too.", "r²SCAN": -4.79, "HSE06": -4.76, "PBEsol": -4.8}, {"member": "hydroxylated monoclinic HfO₂(-111), with 2.3 terminal OH and 2.3 bridging OH per nm²", "note": "1s of O in HCOOH, bonded to H and C; counted from free HCOOH's O bonded to H and C; its sort is unchecked against measurements", "r²SCAN": -1.75, "HSE06": -1.71, "PBEsol": -1.86}], "agreement": {"margin": 0.1, "all methods": {"on_each_member's_sign": {"agree": 8, "disagree": 0}, "on_each_pair's_order": {"agree": 28, "disagree": 0}}, "HSE06 against r²SCAN": {"on_each_member's_sign": {"agree": 8, "disagree": 0}, "on_each_pair's_order": {"agree": 28, "disagree": 0}, "mean_difference": 0.005, "mean_absolute_difference_as_percent_of_the_mean_size": 0.6, "mean_absolute_difference_in_changes_between_members_as_percent_of_their_mean_size": 1.7}, "PBEsol against r²SCAN": {"on_each_member's_sign": {"agree": 8, "disagree": 0}, "on_each_pair's_order": {"agree": 28, "disagree": 0}, "mean_difference": -0.0262, "mean_absolute_difference_as_percent_of_the_mean_size": 1.3, "mean_absolute_difference_in_changes_between_members_as_percent_of_their_mean_size": 3.1}}}, {"quantity": "C 1s binding energy from the clean face's vacuum level, in eV", "methods_and_checks": ["Plane-wave PAW DFT in VASP 6.6.1, as the difference of total energies with and without a core hole, corrected on a surface for the hole's periodic images. Each functional takes the same structure, which r²SCAN+rVV10 in our DFT code relaxed, mostly from a learned potential's proposal. Each element's binding energies are tied to one measured line, so the functionals' agreement on their size shows little, and it's their changes between members that test them. The runs have a frozen core, and on our test molecules r²SCAN's 2p shifts of Al, Si, P and S were on average 6 to 7% larger than all-electron PySCF's, by up to 0.6 eV, and some metals' were off by as large a share or more. A small shift whose initial- and final-state parts nearly cancel can be off by a larger one. A member with unlike atoms of an element gives the sort that its note names. Unless the quantity names an element, that atom can be of another element from one member to the next, as the one that binds comes first. Outside metals each face has its own zero, its vacuum level, so a change of binding energy between faces includes that of their potentials, and spectra wouldn't show it as it stands. Members can differ in their site and coverage, and their own records have the known errors."], "members": [{"member": "hydroxylated α-Al₂O₃(0001), with 15.3 bridging OH per nm²", "note": "1s of C in HCOOH (which has no bond to the surface), bonded to H and 2 O; its own record has a doubt. Its energy was slow to settle, probably as electrons drifted into a level that the hole pulls down, so every functional's value may include some or all of that transfer. Its values, but for PBEsol's, are from a second start, which stops sooner, with less transfer of electrons, and where a transfer is real the first may be the better.", "HSE06": 293.84, "PBEsol": 293.44}, {"member": "α-cristobalite SiO₂(101) with 4.9 single silanols per nm²", "note": "1s of C in HCOOH (which has no bond to the surface), bonded to H and 2 O; its own record has a doubt; its sort is unchecked against measurements. Its energy was slow to settle, probably as electrons drifted into a level that the hole pulls down, so every functional's value may include some or all of that transfer.", "HSE06": 295.77, "PBEsol": 295.33}, {"member": "hydroxylated wurtzite ZnO(0001), with 5.6 bridging OH per nm²", "note": "1s of C in HCOOH, bonded to H and 2 O, and to O of the surface; its own record has a doubt", "r²SCAN": 292.36, "HSE06": 292.51, "PBEsol": 292.24}, {"member": "hydroxylated β-Ga₂O₃(010), with 5.8 terminal OH and 5.8 bridging OH per nm²", "note": "1s of C in HCOOH, bonded to H and 2 O; its own record has a doubt; its sort is unchecked against measurements. Its energy was slow to settle, probably as electrons drifted into a level that the hole pulls down, so every functional's value may include some or all of that transfer.", "r²SCAN": 294.32, "HSE06": 294.68, "PBEsol": 294.1}, {"member": "hydroxylated monoclinic ZrO₂(-111), with 4.5 bridging OH per nm²", "note": "1s of C in HCOOH, bonded to H and 2 O, and to O of the surface; its sort is unchecked against measurements", "HSE06": 293.82, "PBEsol": 293.56}, {"member": "hydroxylated bixbyite In₂O₃(111), with 3.4 bridging OH per nm²", "note": "1s of C in HCOOH, bonded to H and 2 O, and to O of the surface", "r²SCAN": 292.91, "HSE06": 293.0, "PBEsol": 292.83}, {"member": "hydroxylated hexagonal La₂O₃(0001), with 10.0 OH per nm²", "note": "1s of C in HCOOH, bonded to H and 2 O, and to O of the surface; its own record has a doubt; its sort is unchecked against measurements. Its energy was slow to settle, as La₂O₃'s is without a hole too.", "r²SCAN": 292.7, "HSE06": 292.89, "PBEsol": 292.54}, {"member": "hydroxylated monoclinic HfO₂(-111), with 2.3 terminal OH and 2.3 bridging OH per nm²", "note": "1s of C in HCOOH, bonded to H and 2 O; its own record has a doubt; its sort is unchecked against measurements. Its energy was slow to settle, probably as electrons drifted into a level that the hole pulls down, so every functional's value may include some or all of that transfer.", "r²SCAN": 294.43, "HSE06": 294.84, "PBEsol": 294.16}]}, {"quantity": "shift from free HCOOH's C bonded to H and 2 O, in eV", "methods_and_checks": ["Plane-wave PAW DFT in VASP 6.6.1, as the difference of total energies with and without a core hole, corrected on a surface for the hole's periodic images. Each functional takes the same structure, which r²SCAN+rVV10 in our DFT code relaxed, mostly from a learned potential's proposal. Each element's binding energies are tied to one measured line, so the functionals' agreement on their size shows little, and it's their changes between members that test them. The runs have a frozen core, and on our test molecules r²SCAN's 2p shifts of Al, Si, P and S were on average 6 to 7% larger than all-electron PySCF's, by up to 0.6 eV, and some metals' were off by as large a share or more. A small shift whose initial- and final-state parts nearly cancel can be off by a larger one. A member with unlike atoms of an element gives the sort that its note names. Unless the quantity names an element, that atom can be of another element from one member to the next, as the one that binds comes first. Outside metals each face has its own zero, its vacuum level, so a change of binding energy between faces includes that of their potentials, and spectra wouldn't show it as it stands. Members can differ in their site and coverage, and their own records have the known errors."], "members": [{"member": "hydroxylated α-Al₂O₃(0001), with 15.3 bridging OH per nm²", "note": "1s of C in HCOOH (which has no bond to the surface), bonded to H and 2 O; counted from free HCOOH's C bonded to H and 2 O; its own record has a doubt. Its energy was slow to settle, probably as electrons drifted into a level that the hole pulls down, so every functional's value may include some or all of that transfer. Its values, but for PBEsol's, are from a second start, which stops sooner, with less transfer of electrons, and where a transfer is real the first may be the better.", "HSE06": -2.08, "PBEsol": -2.15}, {"member": "α-cristobalite SiO₂(101) with 4.9 single silanols per nm²", "note": "1s of C in HCOOH (which has no bond to the surface), bonded to H and 2 O; counted from free HCOOH's C bonded to H and 2 O; its own record has a doubt; its sort is unchecked against measurements. Its energy was slow to settle, probably as electrons drifted into a level that the hole pulls down, so every functional's value may include some or all of that transfer.", "HSE06": -0.14, "PBEsol": -0.26}, {"member": "hydroxylated wurtzite ZnO(0001), with 5.6 bridging OH per nm²", "note": "1s of C in HCOOH, bonded to H and 2 O, and to O of the surface; counted from free HCOOH's C bonded to H and 2 O; its own record has a doubt", "r²SCAN": -3.37, "HSE06": -3.4, "PBEsol": -3.34}, {"member": "hydroxylated β-Ga₂O₃(010), with 5.8 terminal OH and 5.8 bridging OH per nm²", "note": "1s of C in HCOOH, bonded to H and 2 O; counted from free HCOOH's C bonded to H and 2 O; its own record has a doubt; its sort is unchecked against measurements. Its energy was slow to settle, probably as electrons drifted into a level that the hole pulls down, so every functional's value may include some or all of that transfer.", "r²SCAN": -1.4, "HSE06": -1.23, "PBEsol": -1.49}, {"member": "hydroxylated monoclinic ZrO₂(-111), with 4.5 bridging OH per nm²", "note": "1s of C in HCOOH, bonded to H and 2 O, and to O of the surface; counted from free HCOOH's C bonded to H and 2 O; its sort is unchecked against measurements", "HSE06": -2.1, "PBEsol": -2.03}, {"member": "hydroxylated bixbyite In₂O₃(111), with 3.4 bridging OH per nm²", "note": "1s of C in HCOOH, bonded to H and 2 O, and to O of the surface; counted from free HCOOH's C bonded to H and 2 O", "r²SCAN": -2.82, "HSE06": -2.92, "PBEsol": -2.76}, {"member": "hydroxylated hexagonal La₂O₃(0001), with 10.0 OH per nm²", "note": "1s of C in HCOOH, bonded to H and 2 O, and to O of the surface; counted from free HCOOH's C bonded to H and 2 O; its own record has a doubt; its sort is unchecked against measurements. Its energy was slow to settle, as La₂O₃'s is without a hole too.", "r²SCAN": -3.03, "HSE06": -3.03, "PBEsol": -3.05}, {"member": "hydroxylated monoclinic HfO₂(-111), with 2.3 terminal OH and 2.3 bridging OH per nm²", "note": "1s of C in HCOOH, bonded to H and 2 O; counted from free HCOOH's C bonded to H and 2 O; its own record has a doubt; its sort is unchecked against measurements. Its energy was slow to settle, probably as electrons drifted into a level that the hole pulls down, so every functional's value may include some or all of that transfer.", "r²SCAN": -1.29, "HSE06": -1.08, "PBEsol": -1.43}]}, {"quantity": "shift from free HCOOH's O bonded to C, in eV", "methods_and_checks": ["Plane-wave PAW DFT in VASP 6.6.1, as the difference of total energies with and without a core hole, corrected on a surface for the hole's periodic images. Each functional takes the same structure, which r²SCAN+rVV10 in our DFT code relaxed, mostly from a learned potential's proposal. Each element's binding energies are tied to one measured line, so the functionals' agreement on their size shows little, and it's their changes between members that test them. The runs have a frozen core, and on our test molecules r²SCAN's 2p shifts of Al, Si, P and S were on average 6 to 7% larger than all-electron PySCF's, by up to 0.6 eV, and some metals' were off by as large a share or more. A small shift whose initial- and final-state parts nearly cancel can be off by a larger one. A member with unlike atoms of an element gives the sort that its note names. Unless the quantity names an element, that atom can be of another element from one member to the next, as the one that binds comes first. Outside metals each face has its own zero, its vacuum level, so a change of binding energy between faces includes that of their potentials, and spectra wouldn't show it as it stands. Members can differ in their site and coverage, and their own records have the known errors."], "members": [{"member": "hydroxylated α-Al₂O₃(0001), with 15.3 bridging OH per nm²", "note": "1s of O in HCOOH (which has no bond to the surface), bonded to C; counted from free HCOOH's O bonded to C", "r²SCAN": -1.95, "HSE06": -1.98, "PBEsol": -1.98}, {"member": "α-cristobalite SiO₂(101) with 4.9 single silanols per nm²", "note": "1s of O in HCOOH (which has no bond to the surface), bonded to C; counted from free HCOOH's O bonded to C; its sort is unchecked against measurements", "r²SCAN": -0.15, "HSE06": -0.17}, {"member": "hydroxylated wurtzite ZnO(0001), with 5.6 bridging OH per nm²", "note": "1s of O in HCOOH, bonded to C, and to Zn of the surface; counted from free HCOOH's O bonded to C; its own record has a doubt", "r²SCAN": -4.48, "HSE06": -4.6, "PBEsol": -4.44}, {"member": "hydroxylated β-Ga₂O₃(010), with 5.8 terminal OH and 5.8 bridging OH per nm²", "note": "1s of O in HCOOH, bonded to C, and to Ga of the surface; counted from free HCOOH's O bonded to C; its own record has a doubt; its sort is unchecked against measurements", "r²SCAN": -1.06, "HSE06": -1.08, "PBEsol": -1.15}, {"member": "hydroxylated monoclinic ZrO₂(-111), with 4.5 bridging OH per nm²", "note": "1s of O in HCOOH, bonded to C, and to Zr of the surface; counted from free HCOOH's O bonded to C; its sort is unchecked against measurements", "PBEsol": -3.11}, {"member": "hydroxylated bixbyite In₂O₃(111), with 3.4 bridging OH per nm²", "note": "1s of O in HCOOH, bonded to C, and to In of the surface; counted from free HCOOH's O bonded to C", "HSE06": -3.84, "PBEsol": -3.73}, {"member": "hydroxylated hexagonal La₂O₃(0001), with 10.0 OH per nm²", "note": "1s of O in HCOOH, bonded to C, and to La of the surface; counted from free HCOOH's O bonded to C; its own record has a doubt; its sort is unchecked against measurements. Its energy was slow to settle, as La₂O₃'s is without a hole too.", "r²SCAN": -4.42, "HSE06": -4.5, "PBEsol": -4.42}, {"member": "hydroxylated monoclinic HfO₂(-111), with 2.3 terminal OH and 2.3 bridging OH per nm²", "note": "1s of O in HCOOH, bonded to C, and to Hf of the surface; counted from free HCOOH's O bonded to C; its sort is unchecked against measurements", "r²SCAN": -1.04, "HSE06": -1.02, "PBEsol": -1.15}]}, {"quantity": "shift from the substrate's own line, of a surface atom that the species has changed, in eV", "methods_and_checks": ["Plane-wave PAW DFT in VASP 6.6.1, as the difference of total energies with and without a core hole, corrected on a surface for the hole's periodic images. Each functional takes the same structure, which r²SCAN+rVV10 in our DFT code relaxed, mostly from a learned potential's proposal. Each element's binding energies are tied to one measured line, so the functionals' agreement on their size shows little, and it's their changes between members that test them. The runs have a frozen core, and on our test molecules r²SCAN's 2p shifts of Al, Si, P and S were on average 6 to 7% larger than all-electron PySCF's, by up to 0.6 eV, and some metals' were off by as large a share or more. A small shift whose initial- and final-state parts nearly cancel can be off by a larger one. A member with unlike atoms of an element gives the sort that its note names. Unless the quantity names an element, that atom can be of another element from one member to the next, as the one that binds comes first. Outside metals each face has its own zero, its vacuum level, so a change of binding energy between faces includes that of their potentials, and spectra wouldn't show it as it stands. Members can differ in their site and coverage, and their own records have the known errors."], "members": [{"member": "hydroxylated wurtzite ZnO(0001), with 5.6 bridging OH per nm²", "note": "2p3/2 of surface Zn bonded to 3 O, and to O of the species; its own record has a doubt. Its polar slab has a field that, by a PBEsol test of one ending, lowers the top's lines against the substrate's own by roughly 0.2 eV, which can be most of a shift.", "r²SCAN": 0.23, "HSE06": 0.27, "PBEsol": 0.2}, {"member": "hydroxylated β-Ga₂O₃(010), with 5.8 terminal OH and 5.8 bridging OH per nm²", "note": "2p3/2 of surface Ga bonded to 5 O, and to O of the species; its own record has a doubt; its sort is unchecked against measurements", "r²SCAN": 0.2, "HSE06": 0.2, "PBEsol": 0.2}, {"member": "hydroxylated monoclinic ZrO₂(-111), with 4.5 bridging OH per nm²", "note": "3d5/2 of surface Zr bonded to 6 O, and to O of the species; its sort is unchecked against measurements", "r²SCAN": 0.21, "HSE06": 0.23, "PBEsol": 0.2}, {"member": "hydroxylated bixbyite In₂O₃(111), with 3.4 bridging OH per nm²", "note": "3d5/2 of surface In bonded to 5 O, and to O of the species; the mean of 1 at 0.15 and 1 at 0.53 in r²SCAN", "r²SCAN": 0.34, "HSE06": 0.34, "PBEsol": 0.32}, {"member": "hydroxylated hexagonal La₂O₃(0001), with 10.0 OH per nm²", "note": "1s of surface O bonded to H and 2 La, and to C of the species; its own record has a doubt; its sort is unchecked against measurements. Its energy was slow to settle, as La₂O₃'s is without a hole too.", "r²SCAN": 4.07, "HSE06": 4.15, "PBEsol": 3.77}, {"member": "hydroxylated monoclinic HfO₂(-111), with 2.3 terminal OH and 2.3 bridging OH per nm²", "note": "4f7/2 of surface Hf bonded to 6 O, and to O of the species; its sort is unchecked against measurements", "r²SCAN": 0.23, "HSE06": 0.25, "PBEsol": 0.22}], "agreement": {"margin": 0.1, "all methods": {"on_each_member's_sign": {"agree": 6, "disagree": 0}, "on_each_pair's_order": {"agree": 7, "disagree": 0, "too_close_to_tell": 8}}, "HSE06 against r²SCAN": {"on_each_member's_sign": {"agree": 6, "disagree": 0}, "on_each_pair's_order": {"agree": 7, "disagree": 0, "too_close_to_tell": 8}, "mean_difference": 0.0267, "mean_absolute_difference_as_percent_of_the_mean_size": 3.0, "mean_absolute_difference_in_changes_between_members_as_percent_of_their_mean_size": 2.6}, "PBEsol against r²SCAN": {"on_each_member's_sign": {"agree": 6, "disagree": 0}, "on_each_pair's_order": {"agree": 8, "disagree": 0, "too_close_to_tell": 7}, "mean_difference": -0.0617, "mean_absolute_difference_as_percent_of_the_mean_size": 7.0, "mean_absolute_difference_in_changes_between_members_as_percent_of_their_mean_size": 8.0}}}]}